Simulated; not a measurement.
{"film": "amorphous In–Ga oxide (In:Ga = 3:1)", "defect": "an oxygen vacancy", "method": "Plane-wave PAW DFT in VASP 6.6.1, with the potentials In_d, Ga_d_GW, Zn, O and H, at 450 eV, in a periodic amorphous cell of about 72 metal atoms, made self-consistent at the one k-point (¼, ¼, ¼). Each run begins with a rough one in PBEsol, which in a charged cell gives a BRMIX warning, as it starts from neutral atoms. Every run is a single point at a structure that r²SCAN relaxed in our DFT code, in a cell that a learned potential had quenched. A defect's structure is a minimum from a search about one site. It needn't be the lowest there, nor its charge the stable one. The cell has one defect for about 100 O, and a uniform background cancels any charge. Its O are matched to the perfect film's by the least movement, which also names any vacant site, and a distance from the defect is from the nearest of that site and its H. r²SCAN and LAK are meta-GGAs, and HSE06 is a screened hybrid. A shift is a core electron's binding energy, as XPS sees it, less its element's mean in the perfect cell. An initial-state shift has no hole, and is that of the depth of r²SCAN's 1s level, for the metals too. A shift with the hole comes from the cost in total energy of taking an electron from one atom's O 1s, In 3d, Ga 2p or Zn 2p shell and out of the cell, while the valence electrons relax, without spin, and the atoms and the other core electrons are held. That cost less the 1s level's depth is set against its mean over eight O, or two atoms of that metal, drawn at random from the perfect cell, and the difference is added to the initial-state shift. A defect's cell is aligned with the perfect one on the levels of the half of the atoms that lie furthest from the defect. The atoms described are any hydroxyl's O, the nearest metal to any H on metal and, where electrons are trapped, the nearby metal or pair of metals whose spheres gain most s electrons in r²SCAN. Beside an H, those must also match the metals that hold the electrons in our DFT code. If that leaves no O or no metal, the most changed one is added, which is that within 4 Å whose 1s level the defect moves most, up or down. In, Ga and Zn count as bonded to O within 2.65, 2.35 and 2.5 Å, and to H within 2.45, 2.2 and 2.25, and H to O within 1.3.", "film's_making": "The film is modelled by 8 cubic, periodic and stoichiometric cells of 180 atoms, with no surface and no hydrogen of their own. A learned potential cooled each from a melt, at 10 K/ps from 1,900 to 700 K, at no pressure. r²SCAN relaxed the cells to zero pressure, though a cube keeps a shear stress of about 1 GPa, and aged them: it put a vacancy (neutral, and +2) or a proton at each O, or a hydride beside each metal atom, relaxed, undid that and relaxed again, and kept any form that was over 0.04 eV lower with no O–O or metal–metal bond. A wider search can still find lower ones. A sputtered or ALD film isn't made so, and its structure may differ.", "known_errors": "An initial-state shift can have the wrong sign beside a defect: in our first 450 or so defects, r²SCAN's hole added 0.4 to 1.0 eV at a hydroxyl, and took 0.3 to 1.0 eV from a metal with trapped electrons, 0.2 ± 0.1 from a hydride's metal and 0.1 ± 0.2 from an O beside a vacancy. Beside a charged defect that was alone, with no free carriers, the shifts would be roughly 0.2 eV higher for each positive charge and lower for each negative one, which can be 100% of them, and that isn't added. The few drawn atoms leave the zero of the shifts with a hole unsure by about 0.04 eV, or 8% of a shift of 0.5 eV. In five defects' cells, a cutoff of 600 eV or four k-points moved r²SCAN's shifts by at most 0.01 eV, or 2% of their mean size. Between gases, such shifts were within about 5% of those of PySCF with all electrons, though each metal had only two or three gases. No larger cell was tried, and no second code has repeated a film.", "lab_check": "Against hydroxyls' measured O 1s shifts in eight crystalline hydroxides and oxyhydroxides, r²SCAN's were 14% (0.16 eV) off on average, mostly too small, which passes our bar of 25%. LAK's and HSE06's were 12% off. In amorphous InGaZnO₄, ZnGa₂O₄ and ZnAl₂O₄, seven separations of O 1s from a metal's line, less the same in that metal's own oxide, were 92% (0.23 eV) off in r²SCAN, which misses that bar, though the sources themselves scatter by 0.1 to 0.3 eV. The shifts of metal–metal bonds in GaSe and InSe had the right sign and were 33% too small, but are too few for a test. No shift at a vacancy or a hydride was checked.", "series": "XPS shifts: oxygen vacancies in amorphous In–Ga oxide (In:Ga = 3:1)", "cell": {"name": "cell 1, site 102", "atoms_with_no_defect": "In54 Ga18 O108", "side_Å": 13.27, "film's_density_g/cm³": 6.51}, "charge": "0", "metals_about_the_vacant_site_in_the_perfect_film": "In2Ga2", "atoms_within_4_Å_of_the_defect_or_described_below,_by_their_numbers_in_this_cell,_xyz_in_Å": "the vacant site: 0.00 0.00 0.00; Ga 57: 0.61 -0.43 1.61; In 53: -1.77 0.56 0.42; Ga 61: -0.50 -1.36 -1.68; O 118: -0.11 0.22 -2.56; In 32: 0.48 2.02 -1.65; O 81: 1.54 2.20 0.22; O 158: 2.43 -0.50 1.11; O 92: -2.29 -0.91 -1.18; O 123: -0.43 -2.84 -0.58; O 73: -1.33 2.52 -0.71; O 111: -0.06 -2.01 2.29; O 164: 2.07 -1.88 -1.43; Ga 56: 3.05 1.19 0.58; O 169: 0.92 0.61 3.14; O 168: -2.06 1.90 2.01; O 101: -2.90 -1.01 1.62; In 46: -2.94 -2.58 0.12; In 50: -0.97 3.59 1.21", "about_this_form": ["In r²SCAN this form's highest filled level lies over the conduction edge or within 0.3 eV of it, so in a larger cell the band may take its electrons."], "atoms": [{"line": "O 1s of atom 118", "is": "the most changed O within 4 Å", "neighbours_(and_how_many_O_each_metal_has)": "Ga at 1.84 Å (4 O), In at 2.11 Å (5 O), In at 2.21 Å (6 O)", "from_the_defect_Å": 2.57, "in_the_perfect_film": "Ga at 1.89 Å (5 O), In at 2.11 Å (6 O), In at 2.15 Å (6 O)", "moved_from_there_Å": 0.17, "initial-state_shift_in_r²SCAN_eV": 0.21, "of_which_the_change_from_the_perfect_film_eV": 0.37, "shift_with_the_hole_eV": {"r²SCAN": 0.12, "LAK": 0.13, "HSE06": 0.1}}, {"line": "In 3d of atom 53", "is": "a metal with a share of the trapped electrons", "neighbours": "O at 2.10, 2.24, 2.28, 2.31 and 2.35 Å; nearest metal Ga at 2.83 Å", "from_the_defect_Å": 1.9, "in_the_perfect_film": "O at 2.06, 2.15, 2.16, 2.17, 2.23 and 2.25 Å; nearest metal Ga at 3.09 Å", "moved_from_there_Å": 0.32, "s_electrons_gained_in_r²SCAN": 0.09, "initial-state_shift_in_r²SCAN_eV": 0.14, "of_which_the_change_from_the_perfect_film_eV": 0.28, "shift_with_the_hole_eV": {"r²SCAN": -0.43, "LAK": -0.44, "HSE06": -0.51}}, {"line": "Ga 2p of atom 57", "is": "a metal with a share of the trapped electrons", "neighbours": "O at 1.84, 1.87 and 1.89 Å; nearest metal In at 2.83 Å", "from_the_defect_Å": 1.77, "in_the_perfect_film": "O at 1.81, 1.85, 1.86 and 1.89 Å; nearest metal Ga at 3.05 Å", "moved_from_there_Å": 0.25, "s_electrons_gained_in_r²SCAN": 0.07, "initial-state_shift_in_r²SCAN_eV": -0.29, "of_which_the_change_from_the_perfect_film_eV": -0.02, "shift_with_the_hole_eV": {"r²SCAN": -0.91, "LAK": -1.01, "HSE06": -0.95}}], "other_atoms_within_4_Å": {"columns": "the atom (and its neighbours), its distance from the defect in Å, its initial-state shift in r²SCAN, and the change in that from the perfect film, in eV", "rows": ["Ga 61 (4 O, was 5 O) 2.22 0.19 0.28", "In 32 (5 O, was 6 O) 2.65 0.06 0.02", "O 81 (In2Ga) 2.70 -0.05 0.12", "O 158 (InGa2) 2.72 0.07 -0.11", "O 92 (In3Ga) 2.73 0.21 0.20", "O 123 (In3Ga) 2.93 -0.33 0.01", "O 73 (In4) 2.94 0.10 -0.09", "O 111 (In2Ga) 3.04 -0.73 -0.16", "O 164 (In3) 3.14 -0.15 -0.07", "Ga 56 (4 O) 3.33 -0.06 -0.05", "O 169 (In2Ga) 3.33 -0.36 -0.19", "O 168 (In4) 3.45 -0.06 -0.17", "O 101 (In4) 3.47 -0.04 -0.05", "In 46 (6 O) 3.91 -0.14 0.07", "In 50 (5 O) 3.92 -0.12 -0.03"]}, "initial-state_shifts_in_r²SCAN_of_the_cell's_107_O": {"mean_change_from_the_perfect_film_of_the_11_within_4_Å_eV": -0.01, "greatest_eV": {"here": 1.18, "at_the_same_sites_in_the_perfect_film": 1.24}, "number_over_+0.8_eV": {"here": 3, "at_the_same_sites_in_the_perfect_film": 3}}, "mean_seconds_for_one_hole_on_16_vCPUs,_with_the_last_two_starting_from_r²SCAN's_orbitals": {"the start in PBEsol": 287, "r²SCAN": 413, "LAK": 599, "HSE06": 2663}, "run_times": ["r²SCAN ground state, with core levels and field gradients, in VASP, 2 runs (179 to 180 atoms): 541 to 640 s each on 16 vCPUs (AMD EPYC, Intel Xeon).", "single points with a core hole in r²SCAN, then LAK, then HSE06, in VASP, 3 runs (179 atoms): 3,237 to 4,796 s each on 16 vCPUs (AMD EPYC, Intel Xeon).", "LAK ground state, with core levels and field gradients, in VASP (179 atoms): 962 s on 16 vCPUs (AMD EPYC).", "HSE06 ground state, with core levels and field gradients, in VASP (179 atoms): 3,027 s on 16 vCPUs (AMD EPYC)."]}